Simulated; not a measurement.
{"formula": "RbHgPuCl6", "space_group": "P-31c", "property": "relaxed structure and formation energy", "method": {"name": "r²SCAN+U (U = 1 eV on Pu)", "program": "dft", "known_error": "On 18 oxides and halides of Np and Pu in our tests, each left out of the fit of its elements' energies, it missed measured formation enthalpies by 0.04 eV per atom on average, but, partly against estimated enthalpies, it put some halides 0.05 to 0.27 too low."}, "notes": ["A learned potential took the relaxation's first steps, and DFT finished it. No distortion of lower symmetry was looked for, except any that an order of spins or orbitals brings, so the crystal may be unstable against one.", "The values with spin–orbit coupling rest on a further run, with no atom moved and the spins started along c. All the others leave it out.", "The hull is built from a list of measured and predicted phases of these elements, in the same method. Most of those were relaxed by a learned potential and then loosely by DFT, which in a few left the potential's cell as it was.", "The energies of the metals with a U, and of O₂, F₂ and Cl₂, each have a shift that is fitted to measured formation enthalpies.", "The density takes Pu's mass number as 244.", "The formation energy is relative to bcc Rb, solid Hg, Pu's fitted energy and Cl₂'s fitted energy.", "Our list of phases has no other structure of this formula, so none was compared.", "The moments on plutonium are the spins alone, without the orbital moment, which opposes the spin and is usually as large or larger. The real moments on plutonium, and their order, may be quite different, or they may vanish. With five 5f electrons plutonium's real moment is about 1 μB at most, and with six it is zero, so a larger spin here doesn't mean a larger real moment.", "Plutonium has no stable isotope, so this crystal is radioactive.", "The formation energy isn't corrected for spin–orbit coupling.", "In our tests on NpO₂ and PuO₂, the gap in r²SCAN+U was 0.9 to 1.4 eV too narrow (against the measured gaps in McCleskey et al., J. Appl. Phys. 113, 013515, 2013).", "With spin–orbit coupling a gap in r²SCAN+U is usually too narrow, so it needn't be nearer the real one than the gap without.", "r²SCAN+U can choose the wrong magnetic order, or give one to a crystal that really has none."], "caution": "Some of these results are doubtful; see the notes after them.", "values": {"formation_energy_eV_per_atom": -1.833, "energy_above_hull_meV_per_atom": 47, "band_gap_eV": 1.98, "gap_is_direct": true, "least_direct_gap_eV": 1.98, "density_g_per_cm3": 3.99, "volume_Å3_per_atom": 34.35, "magnetic_order": "ferromagnetic", "kind_of_order_is_decided_in_this_method": false, "net_moment_μB_per_formula_unit": 5.0, "band_gap_with_spin_orbit_eV": 1.65, "dimensions_of_bonding": 3, "is_polar": false, "nearest_neighbours_Å": {"Hg–Cl": 2.69, "Pu–Cl": 2.74, "Rb–Cl": 3.31}, "neighbours": {"Rb": "6 Cl at 3.31 Å [RbCl₆ octahedron, angles 86 to 94°]", "Hg": "6 Cl at 2.69 Å [HgCl₆ octahedron, angles 84 to 96°]", "Pu": "6 Cl at 2.74 Å [PuCl₆ octahedron, angles 82 to 96°]", "Cl": "1 Hg at 2.69 Å, 1 Pu at 2.74 Å and 1 Rb at 3.31 Å"}, "lowest_mixture_of_other_formulas": [{"formula": "RbHg5Cl11", "space_group": "C2/m", "share_of_atoms": 0.378, "formation_energy_eV_per_atom": -0.97, "structure_is_from": "the Materials Project"}, {"formula": "Rb2PuCl5", "space_group": "Pnma", "share_of_atoms": 0.356, "formation_energy_eV_per_atom": -2.41, "structure_is_from": "the Materials Project"}, {"formula": "PuCl3", "space_group": "P6_3/m", "share_of_atoms": 0.267, "formation_energy_eV_per_atom": -2.461, "structure_is_from": "the Materials Project"}], "energy_above_that_mixture_meV_per_atom": 47}, "structure": {"cell": {"a": 7.068, "c": 14.291}, "sites": [["Rb", "2b", 0, 0, 0], ["Hg", "2c", "1/3", "2/3", 0.25], ["Pu", "2d", "2/3", "1/3", 0.25], ["Cl", "12i", -0.0053, 0.3675, 0.642]], "relaxed_in": "r²SCAN+U (U = 1 eV on Pu)", "before_relaxation": {"source": "a calculated one from the Alexandria database", "space_group": "P-31c", "cell": {"a": 7.203, "c": 14.175}, "sites": [["Rb", "2b", 0, 0, 0], ["Hg", "2c", "1/3", "2/3", 0.25], ["Pu", "2d", "2/3", "1/3", 0.25], ["Cl", "12i", 0.0014, 0.3759, 0.6422]]}}, "notes_on_the_results": {"notes": ["Through its 6 Cl, Hg shares edges with 3 Pu. Through its 6 Cl, Pu shares edges with 3 Hg. That count leaves out Rb.", "The magnetic order is undecided, since the lowest states are too close to rank with confidence. The spins lie 7.1 Å or more apart and hardly couple, so they would be paramagnetic at all but the lowest temperatures.", "An order of the f orbitals strains the crystal by up to 0.3% and shifts atoms by up to 0.03 Å, which is averaged out in the structure that is given. Before that averaging, Pu has 6 Cl (2 at 2.73, 2 at 2.74 and 2 at 2.76 Å).", "Occupations of the f shells' natural orbitals, out of 1 for each spin, with U = 1 eV on Pu: Pu, majority 1.00, 0.99 × 4, 0.07, 0.06 and minority 0.04 × 2, 0.03, 0.01 × 3, 0.00. These 5f orbitals are found without spin–orbit coupling, which would mix them, so the real states are combinations of them.", "The electrons with a U may settle in several states, and this is the lowest that a search found in this cell. The orbitals with a U have less symmetry than the starting structure, and the atoms were free to follow.", "The band gap is direct, at a point near k = (0.33, 0, 0). Both edges of the gap belong to the majority spin. The valence bands are as high at L, to within 0.01 eV. Here k is in the reciprocal axes of the conventional cell."]}, "run_times": {"relaxation_and_ground_state": ["The learned potential PET-OMat, first guess at the structure, which DFT may not use (18 atoms): 11 s on 4 vCPUs (AMD EPYC).", "r²SCAN+U single point, 11 runs (18 atoms, spin-polarised): from 59 s (8 k-points, light settings) to 13 min (32 k-points) on 4 vCPUs (Intel Xeon), summing to 53 min.", "r²SCAN+U single point, 10 runs (spin-polarised): from 27 s (18 atoms, 24 k-points, light settings) to 3.8 min (18 atoms, 32 k-points) on 16 vCPUs (Intel Xeon), summing to 10 min.", "r²SCAN+U search for the lowest filling of the orbitals, 3 runs (18 atoms, 4 k-points, spin-polarised, light settings): 56 s to 8.1 min each on 4 vCPUs (Intel Xeon), summing to 16 min.", "r²SCAN+U single point, with its SCF unconverged (18 atoms, 32 k-points, spin-polarised): 13 min on 4 vCPUs (Intel Xeon).", "r²SCAN+U relaxation, 5 runs (18 atoms, spin-polarised): from 2.7 min (16 k-points, 7 steps) to 12 min (16 k-points, 12 steps) on 16 vCPUs (Intel Xeon), summing to 31 min.", "r²SCAN+U single point with band energies, 3 runs (18 atoms, spin-polarised): from 47 s (12 k-points, bands at 15 k-points) to 2.8 min (75 k-points, bands at 44 k-points) on 16 vCPUs, summing to 4.5 min.", "r²SCAN+U+SOC single point with band energies, 2 runs (18 atoms, 12 k-points): 5.7 min (bands at 15 k-points) and 39 min (with a search for the band edges over many further k-points) on 16 vCPUs (Intel Xeon).", "Together these used 29 vCPU-hours."]}}